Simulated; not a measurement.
{"formula": "TaNbO4", "space_group": "P2/c", "property": "Bader charges", "method": {"name": "r²SCAN, with Bader's analysis of the density", "program": "our DFT code", "known_error": "In our tests on over 100 crystals, our DFT code's and VASP's mean charges of an element differed by 0.01 e in the median, and by about 0.3 e at most, in perchlorates, where our DFT code's match a calculation with all the electrons."}, "notes": ["A Bader charge is not an oxidation state: in a salt it's usually smaller, and in an alloy it also counts how the atoms share the space.", "Our own script averages the atoms' charges, and gives any maximum of the density on a bond between two like atoms of a non-metal or metalloid to those atoms.", "Electrons between the atoms, as in an electride, count as an atom's unless the density has a maximum there.", "The values leave out spin–orbit coupling."], "caution": "The crystal's structure or ground state is in some doubt; see the notes after the results.", "values": {"mean_charges_e": {"Ta": 2.97, "Nb": 2.11, "O": -1.27}, "mean_basin_volumes_Å3": {"Ta": 9.1, "Nb": 11.6, "O": 12.5}}, "structure": {"cell": {"a": 4.908, "b": 5.787, "c": 4.976, "beta": 93.54}, "sites": [["Ta", "2e", 0, 0.1591, 0.25], ["Nb", "2f", 0.5, 0.618, 0.25], ["O", "4g", 0.2225, 0.1178, 0.5902], ["O", "4g", 0.2447, 0.3626, 0.0861]], "relaxed_in": "r²SCAN", "starting_structure": "a calculated one from the Alexandria database"}, "ground_state": {"method": "r²SCAN", "program": "our DFT code", "energy_above_hull_meV_per_atom": 71, "magnetic_order": "none"}, "notes_on_the_results": {"notes": ["The remaining notes are on the crystal's structure and ground state.", "Another structure of this formula, one from OQMD in space group C2/m, lies 14 meV per atom below the crystal.", "The ground state's bands, in r²SCAN, touch or overlap only slightly, and that functional can close a real gap."]}, "run_times": {"this_property": ["Our DFT code, r²SCAN single point with Bader charges (12 atoms, 600 k-points): 11 s on 16 vCPUs (AMD EPYC)."]}}